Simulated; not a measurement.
{"film": "amorphous Ga–Zn oxide (Ga:Zn = 1:5)", "defect": "an oxygen vacancy", "method": "Plane-wave PAW DFT in VASP 6.6.1, with the potentials In_d, Ga_d_GW, Zn, O and H, at 450 eV, in a periodic amorphous cell of about 72 metal atoms, made self-consistent at the one k-point (¼, ¼, ¼). Each run begins with a rough one in PBEsol, which in a charged cell gives a BRMIX warning, as it starts from neutral atoms. Every run is a single point at a structure that r²SCAN relaxed in our DFT code, in a cell that a learned potential had quenched. A defect's structure is a minimum from a search about one site. It needn't be the lowest there, nor its charge the stable one. The cell has one defect for about 100 O, and a uniform background cancels any charge. Its O are matched to the perfect film's by the least movement, which also names any vacant site, and a distance from the defect is from the nearest of that site and its H. r²SCAN and LAK are meta-GGAs, and HSE06 is a screened hybrid. A hyperfine coupling, as ESR or ENDOR sees it, is between the cell's one unpaired electron and a nucleus, with the atoms at rest, scalar relativity and no spin–orbit coupling. It has an isotropic (Fermi contact) part and a dipolar one, and its principal values include both. The core's polarisation is included for O, and left out for the metals. The nuclear g-factors are 5.586 for ¹H, −0.758 for ¹⁷O, 1.231 for ¹¹⁵In, 1.344 for ⁶⁹Ga and 0.350 for ⁶⁷Zn, from PySCF's table. An atom's spin is that within its own sphere, so the atoms' spins add up to less than one, and H's small sphere holds only about 37% of a neutral H atom's. The spread is the share of the atoms over which the spin lies, by the participation ratio of their spins' sizes. The pattern's standard deviation is that in field of all the ESR lines together, resolved splittings included, from the couplings of all the cell's In, Ga and H, taken as those isotopes, over all directions, at a g of 2 and in a much greater field. It isn't one line's width, and where one nucleus gives most of it, ESR may see separate lines. In, Ga and Zn count as bonded to O within 2.65, 2.35 and 2.5 Å, and to H within 2.45, 2.2 and 2.25, and H to O within 1.3.", "film's_making": "The film is modelled by 7 cubic, periodic and stoichiometric cells of 150 atoms, with no surface and no hydrogen of their own. A learned potential cooled each from a melt, at 30 K/ps from 1,900 to 700 K, at no pressure. Most compositions were cooled more slowly, but those like this one then tend to crystallise. 1 more of this film's cells was dropped for beginning to crystallise. r²SCAN relaxed the cells to zero pressure, though a cube keeps a shear stress of about 1 GPa, and aged them: it put a vacancy (neutral, and +2) or a proton at each O, or a hydride beside each metal atom, relaxed, undid that and relaxed again, and kept any form that was over 0.04 eV lower with no O–O or metal–metal bond. A wider search can still find lower ones. A sputtered or ALD film isn't made so, and its structure may differ.", "known_errors": "Such a form is almost never the stable one, and many sites have none. Of about 2,100, 99% lay over the mean of the two neighbouring charges in HSE06, and a neutral H atom by 1.7 to 3.2 eV. In eight small radicals in r²SCAN, each element's largest principal values were on average within 3% of those of PySCF with all electrons. In another, whose spin lies in a p orbital of O, r²SCAN's isotropic part there was 50% too large, and HSE06's 4%. At a Zn with spin in its d shell, the core's term that is left out can exceed the isotropic coupling. In six defects' cells in r²SCAN, four k-points moved the largest isotropic coupling by at most 3%, though in three the gap closed, so a larger cell, which wasn't tried, might not hold the electron so. LAK's and HSE06's values are at r²SCAN's structure, and would differ at their own. No second code has repeated a film.", "lab_check": "Against the largest principal values at ten nuclei, of interstitial Zn in ZnSe, H in CaF₂, muonium in MgO and the radicals ZnH, GaO and InO, HSE06's median miss was 5%, with eight within 30%, which passes our bars of 15% and three quarters. r²SCAN's was 5%, and LAK's 6%. But the only Ga and In among them, in GaO and InO, were 46 and 68% too small in HSE06, 30 and 44% in r²SCAN, and 10 and 12% in LAK. We found no measured coupling of a vacancy, or in a film.", "series": "Hyperfine couplings: oxygen vacancies in amorphous Ga–Zn oxide (Ga:Zn = 1:5)", "cell": {"name": "cell 5, site 116", "atoms_with_no_defect": "Ga12 Zn60 O78", "side_Å": 12.34, "film's_density_g/cm³": 5.27}, "charge": "+1", "metals_about_the_vacant_site_in_the_perfect_film": "GaZn3", "atoms_within_4_Å_of_the_defect_or_described_below,_by_their_numbers_in_this_cell,_xyz_in_Å": "the vacant site: 0.00 0.00 0.00; Ga 1: -0.64 -1.71 0.22; Zn 21: 0.16 1.13 1.97; Zn 49: 1.95 -1.13 -0.37; Zn 68: -0.47 2.19 -0.83; O 141: 0.96 -2.60 0.39; O 146: 0.19 2.71 0.82; O 126: -1.80 0.94 2.10; O 122: -1.49 -2.25 -1.38; O 136: 1.45 -0.16 2.69; O 96: 1.69 -1.28 -2.23; O 108: -0.16 1.79 -2.60; O 78: -1.88 -2.21 1.47; O 114: 3.38 -0.45 0.62; Zn 60: -0.22 -1.98 -2.86; Zn 24: 1.09 0.43 -3.31; O 98: -2.38 2.53 -0.63; Zn 25: -3.00 -0.62 1.86; Zn 23: -3.36 -1.52 -1.31; Zn 28: -2.51 2.68 1.36; Zn 66: -1.80 0.91 -3.39; Zn 57: 3.59 1.49 0.74; Zn 19: -2.17 -4.03 -2.03", "electrons": "one more than O²⁻, OH⁻, H⁻ and H₂ need", "spin's_spread": {"r²SCAN": 0.045, "LAK": 0.045, "HSE06": 0.037}, "atom_with_the_most_spin_in_its_sphere": {"r²SCAN": "Ga 1", "LAK": "Ga 1", "HSE06": "Ga 1"}, "nuclei,_which_are_any_H_and_the_atoms_with_the_most_spin_or_contact_density": [{"nucleus": "⁶⁹Ga of atom 1", "neighbours": "O at 1.83, 1.84 and 1.90 Å; nearest metal Zn at 2.72 Å", "from_the_defect_Å": 1.83, "in_the_perfect_film": "O at 1.82, 1.83, 1.87 and 1.89 Å; nearest metal Zn at 2.63 Å", "moved_from_there_Å": 0.05, "spin_in_s,_p_and_d": {"r²SCAN": "0.087 0.099 0.007", "LAK": "0.090 0.099 0.006", "HSE06": "0.091 0.103 0.010"}, "isotropic_coupling_MHz": {"r²SCAN": 1680, "LAK": 1756, "HSE06": 1726}, "principal_values_MHz": {"r²SCAN": [1613, 1614, 1812], "LAK": [1684, 1686, 1897], "HSE06": [1656, 1658, 1865]}}, {"nucleus": "¹⁷O of atom 141", "neighbours_(and_how_many_O_each_metal_has)": "Ga at 1.84 Å (3 O), Zn at 1.92 Å (3 O), Zn at 1.94 Å (4 O)", "from_the_defect_Å": 2.8, "in_the_perfect_film": "Ga at 1.83 Å (4 O), Zn at 1.92 Å (4 O), Zn at 2.01 Å (4 O)", "moved_from_there_Å": 0.06, "spin_in_s,_p_and_d": {"r²SCAN": "0.006 0.097 0.000", "LAK": "0.006 0.100 0.000", "HSE06": "0.006 0.099 0.000"}, "isotropic_coupling_MHz": {"r²SCAN": -47.8, "LAK": -52.1, "HSE06": -46.6}, "principal_values_MHz": {"r²SCAN": [-28.2, -28.5, -86.9], "LAK": [-33.5, -33.8, -89.2], "HSE06": [-26.2, -26.8, -86.9]}}, {"nucleus": "¹⁷O of atom 78", "neighbours_(and_how_many_O_each_metal_has)": "Ga at 1.83 Å (3 O), Zn at 1.99 Å (4 O), Zn at 2.06 Å (4 O), Zn at 2.11 Å (4 O)", "from_the_defect_Å": 3.25, "in_the_perfect_film": "Ga at 1.82 Å (4 O), Zn at 1.99 Å (4 O), Zn at 2.07 Å (4 O), Zn at 2.10 Å (4 O)", "moved_from_there_Å": 0.02, "spin_in_s,_p_and_d": {"r²SCAN": "0.003 0.040 0.000", "LAK": "0.003 0.042 0.000", "HSE06": "0.003 0.038 0.000"}, "isotropic_coupling_MHz": {"r²SCAN": -28.4, "LAK": -29.6, "HSE06": -28.8}, "principal_values_MHz": {"r²SCAN": [-19.8, -20.0, -45.3], "LAK": [-21.3, -21.4, -46.1], "HSE06": [-20.3, -20.8, -45.2]}}, {"nucleus": "⁶⁷Zn of atom 49", "neighbours": "O at 1.86, 1.88 and 1.92 Å; nearest metal Ga at 2.72 Å", "from_the_defect_Å": 2.29, "in_the_perfect_film": "O at 1.90, 1.93, 2.01 and 2.03 Å; nearest metal Ga at 2.63 Å", "moved_from_there_Å": 0.28, "spin_in_s,_p_and_d": {"r²SCAN": "-0.001 0.006 0.011", "LAK": "-0.002 0.005 0.012", "HSE06": "0.000 0.007 0.009"}, "isotropic_coupling_MHz": {"r²SCAN": -3.9, "LAK": -9.5, "HSE06": -1.0}, "principal_values_MHz": {"r²SCAN": [2.1, -6.7, -7.3], "LAK": [-2.8, -12.4, -13.2], "HSE06": [-3.8, -4.2, 5.0]}}, {"nucleus": "⁶⁷Zn of atom 21", "neighbours": "O at 1.95, 1.96, 1.98 and 2.12 Å; nearest metal Zn at 2.75 Å", "from_the_defect_Å": 2.27, "in_the_perfect_film": "O at 1.98, 2.00, 2.00, 2.12 and 2.31 Å; nearest metal Zn at 2.78 Å", "moved_from_there_Å": 0.17, "spin_in_s,_p_and_d": {"r²SCAN": "-0.001 0.001 0.008", "LAK": "-0.002 0.001 0.009", "HSE06": "0.000 0.002 0.006"}, "isotropic_coupling_MHz": {"r²SCAN": -3.0, "LAK": -7.5, "HSE06": -1.5}, "principal_values_MHz": {"r²SCAN": [-0.1, -3.7, -5.1], "LAK": [-4.3, -8.3, -9.8], "HSE06": [1.4, -2.3, -3.5]}}, {"nucleus": "⁶⁷Zn of atom 19", "neighbours": "O at 1.90, 1.93, 2.01 and 2.11 Å; nearest metal Zn at 2.87 Å", "from_the_defect_Å": 5.01, "in_the_perfect_film": "O at 1.90, 1.93, 1.99 and 2.12 Å; nearest metal Zn at 2.87 Å", "moved_from_there_Å": 0.01, "spin_in_s,_p_and_d": {"r²SCAN": "0.003 0.003 0.002", "LAK": "0.003 0.003 0.002", "HSE06": "0.003 0.003 0.001"}, "isotropic_coupling_MHz": {"r²SCAN": 13.3, "LAK": 12.1, "HSE06": 12.4}, "principal_values_MHz": {"r²SCAN": [12.3, 12.6, 15.0], "LAK": [11.1, 11.4, 13.9], "HSE06": [11.5, 11.8, 13.9]}}], "ESR_pattern's_standard_deviation_mT": {"whole": {"r²SCAN": 67.2, "LAK": 70.3, "HSE06": 69.1}, "without_the_nucleus_that_adds_most": {"r²SCAN": 0.9, "LAK": 0.8, "HSE06": 0.8}}, "run_times": ["r²SCAN single point with spin, and hyperfine couplings, in VASP (149 atoms): 1,179 s on 16 vCPUs (Intel Xeon).", "LAK single point with spin, and hyperfine couplings, in VASP (149 atoms): 1,146 s on 16 vCPUs (Intel Xeon).", "HSE06 single point with spin, and hyperfine couplings, in VASP (149 atoms): 2,285 s on 32 vCPUs (Intel Xeon)."]}